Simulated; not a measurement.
{"step": "Ru(C6H6)(tmm)* + O* → Ru(C6H6)* + CH2C(CH2)CH2O*", "covered_by": "O*, 16 in the cell, or 10.1 a nm²", "abbreviations": {"tmm": "trimethylenemethane, C4H6", "C6H6": "benzene, C6H6"}, "face": "Ru(0001)", "about": "Part of a network of reactions for the thermal atomic layer deposition of Ru on itself. The slab was cut from the crystal at rev-vdW-DF2's lattice (a = 2.711, c = 4.276 Å), and is 6.4 Å thick, with its lowest 50% of atoms held. In rev-vdW-DF2's tests of this slab with Cl, CO and an adatom, a finer k-mesh than the energies' moved an energy of adsorption by up to 0.01 eV (0.5%), a wider cell (where the site was the same) by 0.01 eV (0.6%), and more held layers by 0.07 eV (3.3%), where the percentages are of those energies' mean size.", "method": "Plane-wave PAW DFT in our DFT code. rev-vdW-DF2 made the structures and vibrations, from starts that learned potentials proposed, and r²SCAN+rVV10, optB88-vdW and RPBE are single points on those structures. optB88-vdW is close kin to rev-vdW-DF2, so their agreement shows little. RPBE has no dispersion, so it binds large fragments too weakly, to the slab and to each other. A star marks what is adsorbed. Energies are electronic, with no zero-point energy unless they say so. PET-MAD ran with D3 dispersion. The slab is Ru100, with its lowest 50 atoms held, in a cell of 1.59 nm² by 27.5 Å, with a dipole correction. Its k-mesh is 2×2 shifted for structures and 3×3 shifted for energies, which are extrapolated from a Gaussian smearing of 0.2 eV. Each energy had a search for lower electronic states. rev-vdW-DF2's also tested for a magnet, and the other methods have spin only where it found one. In a bond or a structure the slab's atoms are marked (s) and the layer's (l), and z is from the slab's highest atom under the layer alone. Atoms count as bonded within 1.22 times the sum of their covalent radii plus 0.1 Å, and hollows of different stacking aren't told apart. Wavenumbers are with the slab held still, so by the reduced mass the stretch of a bond to one of its atoms is too low, by up to about half where that atom is much the lighter. The layer is held still too, so the stretch of a heavy atom's bond to one of its light atoms can be several times too low. The layer's copies are spectators, and whatever the equation names is added to them. Every structure has that same count, which stay whole on the slab but are arranged anew, and its energy is taken against the layer alone, as its own search arranged it, which needn't be the lowest way. What is added can squeeze the spectators into the rest of a small cell, which can cost more than on a wide face at this coverage. Only a metal atom that is added, bare or in a complex, may bond to spectators, and not if one of its ligands is their like. Any other bond to one counts as another species, and so as another step. Whether such a layer would form, or last at a process's temperature, isn't tested here. Each reactant and product is at its lowest found, in a cell of its own with the whole layer. But Ru(C6H6)(tmm)* was sought by landing the free molecule, so a lower form may lie behind a barrier. A path may pass through such a form, and the values still count from the given one.", "the_layer_alone_in_rev-vdW-DF2": {"copies_by_their_bonds": {"O to 3 Ru": 16}}, "search": "The learned potential PET-MAD began 64 scans, and refined the lowest. DFT tried 2 of its lowest paths, and a lower one may exist. Moves between sites, of the spectators too, are taken to be faster than the step.", "known_errors": ["Against 15 barriers of small molecules on Ru, Rh, Ir and NiAl, derived from measurements (three are those of functionals that match molecular beams, one of them RPBE), the mean absolute error was 0.41 eV (46% of the mean size) in rev-vdW-DF2, 0.50 (55%) in r²SCAN+rVV10, 0.35 (39%) in optB88-vdW and 0.16 (18%) in RPBE. On average rev-vdW-DF2 put the 7 from the gas 0.56 eV (77%) too low, the 5 splittings on the surface 0.29 eV (31%) too low and the 3 recombinations 0.28 eV (22%) too high. In rev-vdW-DF2, 29 differences between them of over 0.2 eV (0.87 on average) were 58% off, and 86% had the right sign. So rev-vdW-DF2 missed our pass mark (0.2 eV and 25%, with differences under 50% off and 85% right in sign). RPBE met it. Trends between faces are barely tested. No measured case had a halogen, a precursor or a large ligand, or was on Mo or a silicide.", "In all 26 whole reactions that were checked against tabulated enthalpies (of metal halides, carbonyls and RuO₄), all four methods put the way from the gaseous precursor to the film too far uphill, by a mean 1.6 to 1.9 eV a molecule (47% to 57% of the mean size). Their spread doesn't show this error, and how it's shared among the steps is unknown.", "That check is of clean faces. Among spectators only two values were checked, water's binding among O on Ru and CO's barrier to burning among O on Rh (with 0.44 of a layer, against the measured 0.5), and the mean absolute error was 0.18 eV (20% of the mean size) in rev-vdW-DF2, 0.33 (37%) in r²SCAN+rVV10, 0.18 (21%) in optB88-vdW and 0.27 (30%) in RPBE. These are too few for a pass.", "A lower arrangement may exist. A fragment that is no step's reactant has seldom had such a start.", "Of 161 random states and tops on covered faces, a search twice as long from another seed found one lower by over 0.1 eV for 29 (18%), by 1.12 eV at most, and only a higher one for 25. It found one for 1 of the 2 that had none.", "In 14 random cases with no spin in the narrower cells, VASP's r²SCAN+rVV10 gave the saddles' heights over their two ends within 0.008 eV of this program's on average (1.0% of their mean size), and 0.04 eV at worst."], "outcome": "On the lowest proposed path DFT couldn't converge this step's saddle, so the barrier is only an estimate, which may be too high or too low. The top is no stationary point: DFT relaxed it with its reacting coordinates held where PET-MAD's path was highest, and with springs on any other bond within the adsorbate that was about to part. ", "in_rev-vdW-DF2": {"apart": {"Ru(C6H6)(tmm)*": "C to 1 Ru", "O*": "O to 3 Ru"}, "at_the_top": {"bonds_to_the_slab_Å": {"Ru1–Ru(s)": [2.61, 2.7], "O24–Ru(s)": [2.06, 2.07, 2.22]}, "own_bonds_Å": {"C2–C5": 1.41, "C5–C6": 1.39, "Ru1–C9": 2.4, "C5–C9": 1.48, "C12–C14": 1.38, "C14–C16": 1.41, "C16–C18": 1.39, "Ru1–C20": 2.35, "C18–C20": 1.42, "Ru1–C22": 2.28, "C12–C22": 1.42, "C20–C22": 1.43, "Ru1–O24": 2.03}, "bader_charge_e": 0.22, "bader_charges_e": {"Ru1": 0.79, "C2": -0.07, "C5": 0.06, "C6": -0.03, "C9": -0.15, "C12": 0.0, "C14": 0.01, "C16": 0.02, "C18": -0.0, "C20": -0.11, "C22": -0.11, "O24": -0.85}, "work_function_eV": {"the_layer_alone": 6.42, "with_it": 4.99}, "moment_of_the_cell_μB": 0.6, "wavenumbers_cm-1": "32i 48 62 73 86 104 113 122 136 140 148 177 190 227 239 291 383 404 411 416 419 473 506 560 587 594 596 675 678 683 807 815 822 860 886 890 942 946 964 968 986 993 1008 1014 1043 1046 1147 1162 1168 1317 1330 1348 1351 1418 1436 1445 1448 1487 1532 1570 2999 3052 3055 3068 3079 3083 3084 3097 3102 3112 3150 3175", "to_the_nearest_spectators_Å": ["Ru1–O(l) 2.11", "H4–O(l) 2.17", "H11–O(l) 2.25"]}}, "notes": ["Some of the clean face's values are from a cell of another width.", "The clean face's top is no saddle.", "The two faces' tops are bound in unlike ways, so their difference includes a change of path."], "run_times": ["a search for a fragment's layers with the learned potential PET-MAD (137 atoms): 3,325 s on 16 vCPUs (AMD EPYC).", "anneals by molecular dynamics, and relaxations with a learned potential, and not DFT (116 atoms): 103 s on one shared H100.", "relaxations with a learned potential, and not DFT (116 atoms): 1 s on one shared H100.", "rev-vdW-DF2 relaxation of a slab in our DFT code, 4 runs (116 atoms): 72 to 121 s each on 16 vCPUs (AMD EPYC).", "rev-vdW-DF2 single point on a slab in our DFT code, with a search for lower electronic states, 3 runs (116 atoms): 77 to 1,006 s each on 16 vCPUs (AMD EPYC).", "a search for a fragment's poses with the learned potential PET-MAD (123 atoms): 1,322 s on 16 vCPUs (AMD EPYC).", "a search for a step's saddles with the learned potential PET-MAD, 2 runs (124 to 140 atoms): 6,008 to 8,745 s each on 16 vCPUs (AMD EPYC).", "a search for a fragment's poses among spectators with the learned potential PET-MAD (139 atoms): 347 s on 16 vCPUs (Intel Xeon).", "rev-vdW-DF2 search for a saddle and its ends in our DFT code, with the learned potential PET-MAD choosing the steps (140 atoms): 39,623 s on 16 vCPUs (Intel Xeon).", "r²SCAN+rVV10 single point on a slab in our DFT code, with a search for lower electronic states (116 atoms): 572 s on 16 vCPUs (AMD EPYC).", "optB88-vdW single point on a slab in our DFT code, with a search for lower electronic states (116 atoms): 109 s on 16 vCPUs (AMD EPYC).", "RPBE single point on a slab in our DFT code, with a search for lower electronic states (116 atoms): 77 s on 16 vCPUs (AMD EPYC).", "rev-vdW-DF2 single point on a slab in our DFT code, with a search for lower electronic states (140 atoms): 477 s on 32 vCPUs (AMD EPYC).", "r²SCAN+rVV10 single point on a slab in our DFT code, with a search for lower electronic states (140 atoms): 936 s on 32 vCPUs (AMD EPYC).", "optB88-vdW single point on a slab in our DFT code, with a search for lower electronic states (140 atoms): 529 s on 32 vCPUs (AMD EPYC).", "RPBE single point on a slab in our DFT code, with a search for lower electronic states (140 atoms): 494 s on 32 vCPUs (AMD EPYC).", "rev-vdW-DF2 force constants of an adsorbate by finite differences in our DFT code, 4 runs (140 atoms): 3,560 to 7,786 s each on 16 vCPUs (AMD EPYC, Intel Xeon)."]}